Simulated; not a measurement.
{"formula": "CdSe", "space_group": "F-43m", "property": "barrier to an ion's migration", "of": {"ion": "Cd", "charge": 2, "mechanism": "interstitial", "path": "the easiest"}, "method": {"name": "r²SCAN+rVV10 in a supercell, on paths from nudged elastic bands in the learned potential PET-MAD", "program": "The DFT code, with UPET 0.3.1 and ASE 3.30 for the paths", "known_error": "For insulators' own interstitials we have compared only four barriers with measurements, and plain r²SCAN was 0.2 to 0.4 eV too low for F in three fluorites, and 0.06 for Ag in AgBr."}, "notes": ["The barrier is the least energy, above the lowest form of one isolated interstitial, at which the hops that were found join into an endless path. The energy to make the interstitial, its binding to other defects, and zero-point motion are left out.", "The supercell has 54 atoms and repeats every 12.9 Å, with the crystal's lattice held. The interstitial is made by adding Cd²⁺, against a uniform background charge, so no polaron goes with it.", "The potential's own values, the hops' lengths and the size corrections come from structures that the learned potential PET-MAD relaxed and DFT didn't. The potential was trained on r²SCAN, and has no notion of charge.", "Each energy has its own size correction, for the strain between the defect and its periodic copies, which the potential finds in a cell of 324 atoms.", "The search follows a limited number of forms and hops, and can miss a lower path.", "Fixed settings of the search for hops, unless a run says otherwise: BFGS relaxes the defect's forms to 0.015 eV/Å or for 150 steps, whichever comes first. A band starts with 5 to 9 images between its ends, and has springs of 1 eV/Å² and the improved tangent. FIRE moves it to 0.3 eV/Å or for 25 steps, and then, with its top image climbing and looser limits for the others, to 0.04 eV/Å or for 80 steps. A band that passes a resting place is split there. A top image that hasn't settled is then moved on its own, by BFGS. A hop is given up if its ends relax to other places, if over 0.12 eV/Å is left on its top image, or if an atom jumps over 2.2 Å between images. In a larger cell BFGS relaxes each form and saddle to 0.01 eV/Å or for 110 steps, with a saddle kept from moving along its band. Any band still running 120 minutes into the search is stopped, and so is any relaxation at 180 minutes.", "Fixed settings of DFT's correction of a hop: it takes up to 10 quasi-Newton steps, which start from the potential's force constants and move no atom over 0.2 Å. They end once the next is predicted to change the energy by under 0.02 eV, or 0.06 after the last that is allowed, and that change is added. A saddle whose first forces reach 0.15 eV/Å (rms) is also tested by a step off it, if any step is left."], "caution": "The crystal's structure or ground state is in some doubt; see the notes after the results.", "structure": {"cell": {"a": 6.101}, "sites": [["Cd", "4a", 0, 0, 0], ["Se", "4c", 0.25, 0.25, 0.25]], "relaxed_in": "r²SCAN+rVV10", "starting_structure": "a calculated one from the Materials Project"}, "values": {"barrier_eV": 0.49, "path_crosses_the_crystal": "in all three directions", "hops_calculated_in_DFT": [{"between": "form A and form B", "length_Å": 2.64, "direction": "along ⟨111⟩", "saddle_above_the_lowest_form_eV": 0.49}, {"between": "form B and form B", "atoms_move_by_Å": [2.64, 2.63], "saddle_above_the_lowest_form_eV": 0.64}], "energy_above_the_lowest_form_eV": {"form A": 0.0, "form B": 0.3}, "neighbours_of_the_moving_ion": {"at_the_limiting_saddle": "3 Se at 2.62 Å and 3 Cd at 2.91 Å", "nearest_other_atom_there": "Cd at 3.56 Å", "nearest_Se_there_had_they_not_moved": "2.60 Å"}, "size_correction_in_the_barrier_eV": 0.01, "by_the_learned_potential_alone": {"barrier_eV": 0.52, "energies_along_the_limiting_hop_without_size_correction_eV": [0.0, 0.11, 0.32, 0.46, 0.51, 0.43, 0.36], "limiting_hop_bows_by_Å": 0.0}}, "ground_state": {"method": "r²SCAN+rVV10", "program": "dft", "energy_above_hull_meV_per_atom": 0, "magnetic_order": "none"}, "notes_on_the_results": {"notes": ["As the potential relaxes it, without DFT, the interstitial can rest in several forms. Form A is at (0.00, 0.00, 0.50), with 4 Se at 2.66 Å and 6 Cd at 3.24 Å. Form B, which is 0.36 eV higher, is at (0.25, 0.25, 0.75), with 6 Se at 2.99 Å and 4 Cd at 2.96 Å.", "For the interstitial, DFT's energy is that of a structure which the potential relaxed and DFT didn't, since DFT's forces on it were already small.", "On the potential's interstitial and saddle, r²SCAN+rVV10 found forces of 0.07 eV/Å (rms). Relaxing the saddle in r²SCAN+rVV10 moved atoms by up to 0.05 Å. That took 1 step for the saddle.", "In the supercell the potential has 0.51 eV for the saddle that limits its own easiest path, and on the same structures, with no atom moved, a second potential, PET-OMat, has 0.40 eV.", "The remaining notes are on the crystal's structure and ground state.", "At its size, the gap in r²SCAN+rVV10 is typically 20 to 40% too narrow, by our tests, and can be under half the real one."]}, "run_times": {"this_property": ["The learned potential PET-MAD, relaxations and nudged elastic bands for an interstitial's hops (55 atoms, at least 2 paths, minima and saddles relaxed again with 325 atoms): 72 s on 16 vCPUs (AMD EPYC).", "The learned potential PET-MAD, finite-difference Hessian to precondition DFT's steps, 4 runs (55 atoms): 41 to 51 s each on 4 vCPUs (AMD EPYC), summing to 3.1 min.", "r²SCAN+rVV10 single point, 7 runs (55 atoms, 1 k-point, charged cell): 33 to 40 s each on 4 vCPUs (AMD EPYC), summing to 4.3 min.", "Together these used 49 vCPU-minutes."]}}